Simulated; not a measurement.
{"formula": "C7H8Cl3N", "space_group": "P2_1/c", "property": "Bader charges", "method": {"name": "r²SCAN+rVV10, with Bader's analysis of the density", "program": "our DFT code", "known_error": "In our tests on over 100 crystals, our DFT code's and VASP's mean charges of an element differed by 0.01 e in the median, and by about 0.3 e at most, in perchlorates, where our DFT code's match a calculation with all the electrons."}, "notes": ["Sites are numbered by element in the order of the structure's list, and are given only where an element's atoms differ by 0.05 e or more.", "A Bader charge is not an oxidation state: in a salt it's usually smaller, and in an alloy it also counts how the atoms share the space.", "Our own script averages the atoms' charges, and gives any maximum of the density on a bond between two like atoms of a non-metal or metalloid to those atoms.", "The remaining notes are on the crystal's structure and ground state.", "In a crystal of molecules, the gap in r²SCAN+rVV10 was typically 35 to 45% narrower than by G₀W₀ in our tests."], "structure": {"cell": {"a": 7.113, "b": 14.447, "c": 8.341, "beta": 98.11}, "sites": [["C", "4e", 0.01, 0.1751, 0.3341], ["C", "4e", 0.1034, 0.6047, 0.2385], ["C", "4e", 0.212, 0.1633, 0.4042], ["C", "4e", 0.2483, 0.72, 0.7047], ["C", "4e", 0.2937, 0.6226, 0.292], ["C", "4e", 0.3076, 0.6218, 0.6925], ["C", "4e", 0.3666, 0.7108, 0.2759], ["H", "4e", 0.0264, 0.1877, 0.9015], ["H", "4e", 0.0431, 0.537, 0.2529], ["H", "4e", 0.2097, 0.5815, 0.6075], ["H", "4e", 0.2779, 0.1076, 0.3448], ["H", "4e", 0.2903, 0.228, 0.4029], ["H", "4e", 0.3853, 0.5681, 0.3481], ["H", "4e", 0.4521, 0.6159, 0.664], ["H", "4e", 0.5137, 0.7262, 0.3207], ["N", "4e", 0.0659, 0.7405, 0.651], ["Cl", "4e", 0.218, 0.132, 0.615], ["Cl", "4e", 0.2275, 0.0987, 0.9969], ["Cl", "4e", 0.3064, 0.5696, 0.889]], "relaxed_in": "r²SCAN+rVV10", "starting_structure": "a measured one from the Crystallography Open Database"}, "values": {"mean_charges_e": {"C": 0.18, "H": 0.18, "N": -1.36, "Cl": -0.43}, "charges_of_unlike_sites_e": {"C1": 0.51, "C2": 0.04, "C3": 0.1, "C4": 0.51, "C5": -0.01, "C6": 0.09, "C7": 0.01, "H1": 0.52, "H2": 0.14, "H3": 0.13, "H4": 0.13, "H5": 0.11, "H6": 0.13, "H7": 0.13, "H8": 0.12, "Cl1": -0.26, "Cl2": -0.76, "Cl3": -0.27}, "mean_basin_volumes_Å3": {"C": 9.6, "H": 5.1, "N": 13.4, "Cl": 30.1}}, "ground_state": {"method": "r²SCAN+rVV10", "program": "our DFT code", "energy_above_hull_meV_per_atom": 182, "magnetic_order": "none"}, "run_times": {"this_property": ["Our DFT code, r²SCAN+rVV10 single point with Bader charges (76 atoms, 56 k-points): 77 s on 16 vCPUs (Intel Xeon)."]}}